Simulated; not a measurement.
{"formula": "Ba2LaAg5S6", "space_group": "C2/m", "property": "elastic stiffness", "method": {"name": "r²SCAN, from the stresses under strains of about 1% with the atoms relaxed, at 0 K", "program": "dft", "known_error": "In our tests of r²SCAN on semiconductors and insulators without moments, the bulk modulus was typically 6% from the measured one (167 crystals), and the shear modulus 4%, mostly too high (57)."}, "notes": ["The constants are the independent ones, in Voigt's notation, with x along a and y in the plane of a and b.", "The first three moduli are a polycrystal's, as Hill's means of Reuss's and Voigt's bounds, and they give the sound speeds and the Debye temperature. The hydrostatic bulk modulus is a single crystal's, in the limit of zero pressure. The minimum conductivity is Cahill's estimate of what vibrations alone would carry in the same solid fully disordered, at high temperature, and isn't the crystal's.", "An elastically stable crystal can still have unstable vibrations.", "The remaining notes are on the crystal's structure and ground state.", "r²SCAN puts Cu's and Ag's filled d levels too high, so such a compound's gap is typically 0.6 to 1.1 eV too narrow, and can close."], "values": {"bulk_modulus_GPa": 54.7, "shear_modulus_GPa": 22.8, "young_modulus_GPa": 60.1, "poisson_ratio": 0.32, "elastically_stable": true, "elastic_constants_GPa": {"C11": 74.3, "C12": 39.5, "C13": 39.6, "C22": 96.6, "C23": 36.0, "C33": 104, "C44": 16.0, "C55": 22.0, "C66": 28.6, "C15": 7.6, "C25": -1.9, "C35": 11.9, "C46": 1.4}, "density_g_per_cm3": 5.66, "hydrostatic_bulk_modulus_GPa": 53.4, "bulk_modulus_bounds_GPa": [53.4, 56.1], "shear_modulus_bounds_GPa": [21.7, 24.0], "universal_anisotropy_index": 0.57, "bulk_over_shear_modulus": 2.4, "young_moduli_along_x_y_z_GPa": [50.1, 70.2, 75.7], "linear_compressibilities_along_x_y_z_per_TPa": [8.68, 4.71, 5.32], "longitudinal_sound_speed_km_per_s": 3.88, "transverse_sound_speed_km_per_s": 2.01, "mean_sound_speed_km_per_s": 2.25, "debye_temperature_K": 232, "minimum_lattice_thermal_conductivity_W_per_m_K": 0.53}, "structure": {"cell": {"a": 14.033, "b": 4.266, "c": 11.261, "beta": 94.75}, "sites": [["Ag", "2a", 0, 0, 0], ["Ag", "4i", 0.0195, 0, 0.2533], ["Ag", "4i", 0.3563, 0, 0.0358], ["Ba", "4i", 0.251, 0, 0.709], ["La", "2d", 0, 0.5, 0.5], ["S", "4i", 0.1322, 0, 0.4477], ["S", "4i", 0.1581, 0, 0.0996], ["S", "4i", 0.414, 0, 0.2574]], "relaxed_in": "r²SCAN", "starting_structure": "a measured one from the Crystallography Open Database"}, "ground_state": {"method": "r²SCAN", "program": "dft", "energy_above_hull_meV_per_atom": 0, "magnetic_order": "none"}, "run_times": {"this_property": ["r²SCAN relaxation in a fixed cell for the elastic constants, 9 runs (14 atoms, 60 k-points): from 10 s (3 steps) to 69 s (5 steps) on 16 vCPUs, summing to 3.5 min."]}}